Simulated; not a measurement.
{"formula": "TaW2Mo8", "space_group": "C2/m", "property": "electric field gradients and quadrupole couplings", "method": {"name": "r²SCAN", "program": "dft", "known_error": "In our tests on 74 crystals, 83 quadrupole couplings of various elements lay typically 10% from the measured ones, and within 25% four times in five, though small ones can be far off."}, "notes": ["Spin–orbit coupling is left out, which can move the gradients at and beside Ta and W. In our tests it moved some heavy elements' by next to nothing, and Bi's in Bi₂Se₃ by over half."], "caution": "Some of these results are doubtful; see the notes after them.", "structure": {"cell": {"a": 13.048, "b": 4.479, "c": 6.898, "beta": 120.03}, "sites": [["Ta", "2a", 0, 0, 0], ["W", "4i", 0.2718, 0, 0.3632], ["Mo", "4i", 0.0911, 0, 0.4563], ["Mo", "4i", 0.1829, 0, 0.9076], ["Mo", "4i", 0.3619, 0, 0.8167], ["Mo", "4i", 0.4551, 0, 0.2736]], "relaxed_in": "r²SCAN", "starting_structure": "a calculated one from the Alexandria database"}, "values": {"sites": null}, "ground_state": {"method": "r²SCAN", "program": "dft", "energy_above_hull_meV_per_atom": 4, "magnetic_order": "none"}, "notes_on_the_results": {"notes": ["The gradients are for atoms at rest. Vzz is the tensor's principal value of largest size, in 10²¹ V/m², and η its asymmetry. C_Q is the size of eQVzz/h, for ⁹⁵Mo, which has spin 5/2 and Q = −22 mb (Stone, IAEA, INDC(NDS)-0833, 2021). A site's number counts its element's sites in the structure's order. None is given as a value, since a gradient at Mo didn't settle.", "At Mo1, Vzz = +0.93 at 15° to its shortest bond (to Mo) and η = 0.09, so ⁹⁵Mo has C_Q = 0.494 MHz and its highest NQR line at 0.148 MHz. A coarser mesh of k-points changes it by 17%.", "At Mo2, Vzz = −0.72 along its bonds to Mo and W and η = 0.95, so ⁹⁵Mo has C_Q = 0.384 MHz and its highest NQR line at 0.102 MHz. A coarser mesh of k-points changes it by 17%.", "The gradient at Mo3 didn't settle, since its Vzz of about +0.55 changes by 0.15 on a coarser mesh of k-points.", "At Mo4, Vzz = +1.52 at 50° to its shortest bond (to Mo) and η = 0.66, so ⁹⁵Mo has C_Q = 0.806 MHz and its highest NQR line at 0.226 MHz. A coarser mesh of k-points changes it by 11%.", "By Löwdin's projections, Mo1's d orbitals hold 5.29 electrons, and dxy + dx²−y² − (dxz + dyz)/2 − dz² is −0.03, with z along the axis of Vzz; Mo2's d orbitals hold 5.26 electrons, and dxy + dx²−y² − (dxz + dyz)/2 − dz² is +0.01, with z along the axis of Vzz; Mo4's d orbitals hold 5.22 electrons, and dxy + dx²−y² − (dxz + dyz)/2 − dz² is +0.01, with z along the axis of Vzz. These counts move charge from anions to cations, so they compare only between sites with like neighbours, and to about 0.03 electron. A positive imbalance makes Vzz more positive, but uneven p orbitals, which aren't counted, often outweigh it.", "Vzz at other sites: Ta +0.68, W −2.40. Vzz at Ta is unsure, since it changes much with the k-points.", "At another element's site that isn't called unsure, a coarser mesh of k-points may change the gradient by up to a quarter, or by 0.04 × 10²¹ V/m² where it is small."]}, "run_times": {"this_property": ["r²SCAN single point with electric field gradients, 2 runs (11 atoms): 11 s (560 k-points) and 20 s (1,125 k-points) on 16 vCPUs (AMD EPYC).", "r²SCAN single point (11 atoms, 560 k-points): 18 s on 16 vCPUs (AMD EPYC).", "Together these used 13 vCPU-minutes."]}}